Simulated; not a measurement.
{"property": "capture of carriers at a defect's level", "host": "α-Al₂O₃", "formula": "Al2O3", "space_group": "R-3c", "defect": "Hf on a site of Al next to an interstitial H", "symbol": "Hf_Al–H_i", "level": "(+1/0)", "series": ["Capture at the levels of Hf_Al–H_i in α-Al₂O₃", "Capture at the (+1/0) level of Hf_Al in α-Al₂O₃, alone and with a neighbouring defect", "Capture at the (+1/0) level of H_i in α-Al₂O₃, alone and with a neighbouring defect"], "method": "Every value is calculated by DFT, and not measured, in our plane-wave PAW DFT code. Each is under its method's name: the screened hybrid HSE06; DD-r²SCAN, which is r²SCAN with a share of 1/ε∞ = 0.322 of unscreened exact exchange; the middle-range hybrid HISS; or plain r²SCAN, whose gap is too narrow. The cell has 190 sites, on r²SCAN's lattice, with one mean-value k-point and smooth cutoffs centred on 510 eV (HSE06 and HISS) and 540 eV (DD-r²SCAN and r²SCAN). Each charge's start came from a search of many sites, shapes and spins in r²SCAN and HSE06, on an earlier build. HSE06 relaxed those starts. To find two states that a downhill path joins, one charge's structure is then given the other charge and relaxed. Each method relaxed both states at those spins, and followed each along the line through the minima, with closed shells kept unpolarised. Lower electronic states were searched for at both minima's structures, and not at the other points. The points take a looser SCF tolerance than the default, which moved a test's energy by under 0.2 meV. Where the carrier leaves its orbital on the defect, the difference of the two curves is extended as a straight line. Levels have Kumagai and Oba's correction (Phys. Rev. B 89, 195205), and count from that method's own band edges. The ions beyond the cell are added, as a second vibration that a point charge displaces, to the relaxation energies, Huang–Rhys factors, light, barriers and cross-sections. Cross-sections follow Alkauskas, Yan and Van de Walle (Phys. Rev. B 90, 075202), on each method's anharmonic curves. All take HSE06's electron–phonon coupling with the bands within 26 meV of the edge, uncorrected for the cell's charge, and a point charge's Sommerfeld factor at HSE06's harmonic mean mass. That analysis is by our own code. There is no spin–orbit coupling, dispersion term, vibrational entropy or narrowing of the gap by vibrations.", "lab_check": {"result": "This kind missed most of the marks that were set before it was compared with measurements. Only its levels passed. The figures are HSE06's, mostly for Si, Ge and GaN, and no gate oxide or silicon nitride was checked.", "levels": "Passed in HSE06 and DD-r²SCAN, and missed in the other two. 55 of 57 were found, and missed by 0.13 eV on average (10% of the gap), and by up to 0.67. DD-r²SCAN's missed by 0.13, HISS's by 0.18 and r²SCAN's by 0.28. Differences within a host missed by 0.14 eV, which is 90% of their mean size, though those over 0.2 eV had the right sign in 93% of pairs. The only three in oxides (Ga₂O₃ and ZnO) were all about 0.4 eV too shallow (34 to 71% of their depth). HSE06's gaps of GaN and AlN are 8% too narrow, and the other hybrids' 5 to 16% too wide. Oxides' gaps may be further off.", "relaxation_energies": "Missed. 20 were too large by 0.17 eV on average (53% of the measured mean), as an offset and not a factor, and the other hybrids' were larger still. In GaN about 0.07 eV of that comes from how the measured ones are defined. Changes within a host were good to 28%, and those over 0.1 eV had the right sign in 96% of pairs. Ten phonon energies were 37% too low, largely as they leave out the ions beyond the cell.", "light": "Missed. All 16 energies were too low, by 0.45 eV on average (17%; DD-r²SCAN's missed by 12% and HISS's by 11%) and by up to 1.3 in ZnO, though changes over 0.2 eV within a host all had the right sign. Ten widths in GaN were within 11% on average, but their order was unreliable.", "cross_sections": "Missed badly. 30 of 44 got a value. The 16 that release under three times their relaxation energy were off by a median factor of 10, and by up to 10⁵. The other 14 were off by a median factor of about 6,000, and by up to 10¹⁰ or more, nearly all too low, as were all 7 at attractive centres.", "barriers": "Missed. The cross-sections' own had a value for only 11, which missed by 0.02 eV on average, or as much as their size. Of the 16 classical barriers on the curves, 8 were under 0.1 eV, and the rest were 0.12 to 2.3 eV. So a high barrier or a small cross-section here doesn't show that the real capture is slow."}, "known_error": "A random sample, of 69 levels of 25 defects, was repeated in HSE06 in a cell about twice as large, at one k-point. In gaps over 2 eV the levels moved by 0.3% of the gap on average, the relaxation energies by 1.5% of their mean and the barriers by 5% of theirs. In narrower gaps those were 1.3%, 7% and 27%, the last mostly in a few cases. Cross-sections typically moved under twofold, but at worst by over 10⁵ (in Ge). By the later, fuller set of those repeats, about one in nine distances between the minima, and one in seven Huang–Rhys factors, moved by 10% or more. Searching 26 crossings in all coordinates changed their barriers by about 20% of their mean, and lowered 5 by over 0.1 eV. In a small cell, VASP's HSE06 repeated 172 sums of the two relaxation energies to 0.3% of their mean in the wider gaps, and to 0.5% in the narrower. In one more it ended in another electronic state, and was 55% higher. A barrier that rests on an extended curve is rough. Searching 61 defects again, with three times the random moves, found a lower state at 7 of their 183 stable charges (4%).", "definitions": "Q is the mass-weighted distance along the straight line from the higher charge's minimum (x = 0) to the lower's (x = 1). A charge's relaxation energy is its energy at the other's structure above its own minimum. Its phonon energy is from the cell's curvature along Q about that minimum, and its Huang–Rhys factor counts the phonons in its relaxation. A barrier on the curves is the least classical energy at which the two states meet, with the carrier at its band's edge. Tunnelling or a crossing off the line can make a real activation energy far lower, and a repulsive centre's field adds to it. Marcus's is (released − λ)²/4λ, for the mean relaxation energy λ, where the two are within twofold. A capture is inverted if it releases more than the final charge's relaxation energy. Light's energies are vertical ones, between the level and that band's edge. They're given where they lie in the gap and both charges keep the carrier on the defect, and don't show that it glows. A width is at half height, for a Gaussian. It takes one vibration along the line for all those in the cell, and so is narrower than they would give wherever soft and stiff ones both take part. A cross-section is for direct capture by many phonons alone, into one final structure, and is the coefficient over √(3kT/m), with the density-of-states mass. It leaves out capture through excited or hydrogen-like states, other vibrations, Auger capture and light, so a real one can be far larger. The carrier is taken to be in its band, though many oxides trap holes by themselves. A host's atom between the sites, with an empty site beside it, has sometimes just swung aside by about 1 Å, with its bonds whole. A small v is a vacancy.", "notes_with_values_in_HSE06_unless_they_name_another_method": ["Some of these results are doubtful; see the notes after them."], "band_gap_eV": {"HSE06": 8.11, "DD-r²SCAN": 10.15, "HISS": 9.45, "r²SCAN": 7.15}, "level_above_valence_band_eV": {"HSE06": 3.16, "DD-r²SCAN": 4.22, "HISS": 3.75, "r²SCAN": 2.41}, "distance_between_the_minima_u½Å": {"HSE06": 2.22, "DD-r²SCAN": 2.31, "HISS": 2.32, "r²SCAN": 2.15}, "longest_move_of_an_atom_Å": {"HSE06": 0.22, "DD-r²SCAN": 0.23, "HISS": 0.23, "r²SCAN": 0.22}, "part_of_each_relaxation_energy_from_ions_beyond_the_cell_eV": 0.39, "states": [{"charge": 1, "net_spin_μB": 1, "structure_in_HSE06": "One H lies between the sites, with 1 Al at 1.91 Å, 1 Hf at 1.92 Å and 6 O at 1.94 to 2.18 Å. One Hf lies on a 6-fold site of Al, with 1 H at 1.92 Å and 6 O at 2.00 to 2.11 Å. Those two atoms are 1.92 Å apart.", "relaxation_energy_eV": {"HSE06": 1.71, "DD-r²SCAN": 1.86, "HISS": 1.87, "r²SCAN": 1.6}, "phonon_energy_meV": {"HSE06": 48, "DD-r²SCAN": 48, "HISS": 48, "r²SCAN": 48}, "Huang_Rhys_factor": {"HSE06": 31.0, "DD-r²SCAN": 34.0, "HISS": 34.0, "r²SCAN": 29.0}}, {"charge": 0, "net_spin_μB": 0, "structure_in_HSE06": "One H lies between the sites, with 1 Hf at 1.73 Å, 1 Al at 1.77 Å and 3 O at 2.10 Å. One Hf lies on a 6-fold site of Al, with 1 H at 1.73 Å and 6 O at 2.01 to 2.18 Å. Those two atoms are 1.73 Å apart.", "relaxation_energy_eV": {"HSE06": 1.78, "DD-r²SCAN": 1.9, "HISS": 1.91, "r²SCAN": 1.71}, "phonon_energy_meV": {"HSE06": 50, "DD-r²SCAN": 50, "HISS": 50, "r²SCAN": 50}, "Huang_Rhys_factor": {"HSE06": 31.0, "DD-r²SCAN": 34.0, "HISS": 34.0, "r²SCAN": 30.0}}], "electron_capture": {"reaction": "Hf_Al–H_i(+1) + e⁻ → Hf_Al–H_i(0)", "centre": "attractive", "energy_released_eV": {"HSE06": 4.95, "DD-r²SCAN": 5.93, "HISS": 5.69, "r²SCAN": 4.74}, "barrier_on_the_curves_eV": {"DD-r²SCAN": "over 2.5"}, "Marcus's_barrier_eV": {"HSE06": 1.48, "DD-r²SCAN": 2.18, "HISS": 1.92, "r²SCAN": 1.44}, "emitted_light_eV": {"HSE06": 3.18, "DD-r²SCAN": 4.02, "HISS": 3.79, "r²SCAN": 3.03}, "its_width_at_0_K_eV": {"HSE06": 0.77, "DD-r²SCAN": 0.79, "HISS": 0.79, "r²SCAN": 0.76}, "absorbed_light_that_frees_the_carrier_eV": {"HSE06": 6.66, "DD-r²SCAN": 7.79, "HISS": 7.56, "r²SCAN": 6.33}, "doubts_on_the_cross_section": "An attractive centre often captures much faster through its hydrogen-like states.", "direct_multiphonon_cross_section_at_300_K_cm²": {"HSE06": "under 1e-24", "DD-r²SCAN": "under 1e-24", "HISS": "under 1e-24", "r²SCAN": "under 1e-24"}, "in_HSE06": {"coupling_eV_per_u½Å": 0.031, "coupling_taken_at": "Hf_Al–H_i(0)", "Sommerfeld_factor_at_300_K": 10.0}}, "hole_capture": {"reaction": "Hf_Al–H_i(0) + h⁺ → Hf_Al–H_i(+1)", "centre": "neutral", "energy_released_eV": {"HSE06": 3.16, "DD-r²SCAN": 4.22, "HISS": 3.75, "r²SCAN": 2.41}, "Marcus's_barrier_eV": {"HSE06": 0.29, "DD-r²SCAN": 0.73, "HISS": 0.46, "r²SCAN": 0.09}, "emitted_light_eV": {"HSE06": 1.45, "DD-r²SCAN": 2.36, "HISS": 1.88, "r²SCAN": 0.82}, "its_width_at_0_K_eV": {"HSE06": 0.74, "DD-r²SCAN": 0.78, "HISS": 0.78}, "absorbed_light_that_frees_the_carrier_eV": {"HSE06": 4.94, "DD-r²SCAN": 6.12, "HISS": 5.66, "r²SCAN": 4.13}, "direct_multiphonon_cross_section_at_300_K_cm²": {"HSE06": 8e-18, "DD-r²SCAN": 1.1e-21, "HISS": 2.7e-19, "r²SCAN": 7.2e-16}, "its_range_among_the_hybrids_in_decades": 3.9, "in_HSE06": {"coupling_eV_per_u½Å": 0.03, "coupling_taken_at": "Hf_Al–H_i(+1)", "Sommerfeld_factor_at_300_K": 1.0, "coefficient_at_300_K_cm³_per_s": 6.4e-11, "cross_section_cm²": {"150 K": 5.3e-18, "450 K": 1.7e-17}, "its_activation_energy_near_300_K_eV": 0.04}}, "agreement_between_methods": {"the_level_lies": {"in the gap's lower half": "HSE06, DD-r²SCAN, HISS and r²SCAN"}, "the_lower_barrier_on_the_curves_is": {"the hole's": "HSE06, DD-r²SCAN, HISS and r²SCAN"}, "the_electron's_capture_is": {"inverted": "HSE06, DD-r²SCAN, HISS and r²SCAN"}, "the_hole's_capture_is": {"inverted": "HSE06, DD-r²SCAN, HISS and r²SCAN"}, "range_of_λ_among_the_hybrids_as_percent_of_its_mean": 8}, "atoms_in_HSE06": {"orbital_that_takes_the_carrier": "By Löwdin's projections at x = 0.5 and one k-point, which can make like atoms differ, it has 40% on H1 (mostly s), 21% on Hf1 (mostly d), 7% on O1 (mostly p), 7% on O2 (mostly p) and 7% on O3 (mostly p), and 1% on the half of the atoms that is furthest from the defect.", "bonds_and_near_distances_that_change_most_Å_from_+1_to_0": ["H1–Hf1 1.918 → 1.730", "Al1–H1 1.915 → 1.774", "Al1–O11 1.927 → 2.059", "Al1–O12 1.927 → 2.059", "Al1–O10 1.927 → 2.059", "O1–Al2 1.997 → 1.921"], "columns": "atom | place at x = 0, in Å from the defect's middle | move to x = 1, in Å | moments at x = 0 and 1, in μB | Bader charges likewise", "nearest_atoms": ["H1 | 0.00 0.00 -0.96 | 0.00 0.00 0.08 | 0.34 0.00 | -0.03 -0.57", "Hf1 | 0.00 0.00 0.96 | 0.00 0.00 -0.11 | 0.19 0.00 | 2.65 2.58", "Al1 | 0.00 0.00 -2.87 | 0.00 0.00 0.22 | 0.03 0.00 | 2.59 2.58", "O1 | 1.66 -0.10 -1.96 | 0.10 -0.01 -0.04 | 0.07 0.00 | -1.69 -1.72", "O2 | -0.92 -1.39 -1.96 | -0.06 -0.09 -0.04 | 0.07 0.00 | -1.69 -1.72", "O3 | -0.75 1.49 -1.96 | -0.04 0.09 -0.04 | 0.07 0.00 | -1.69 -1.72", "O4 | -1.84 0.10 0.20 | -0.06 0.00 0.03 | 0.04 0.00 | -1.60 -1.61", "O5 | 0.83 -1.65 0.20 | 0.03 -0.05 0.03 | 0.04 0.00 | -1.60 -1.61", "O6 | 1.01 1.55 0.20 | 0.03 0.05 0.03 | 0.04 0.00 | -1.60 -1.61", "O7 | -0.72 -1.33 2.43 | -0.01 0.00 -0.02 | 0.00 0.00 | -1.64 -1.66", "O8 | 1.51 0.04 2.43 | 0.00 -0.01 -0.02 | 0.00 0.00 | -1.64 -1.66", "O9 | -0.80 1.29 2.43 | 0.01 0.01 -0.02 | 0.00 0.00 | -1.64 -1.66", "O10 | 0.73 -1.26 -4.13 | -0.01 -0.01 0.03 | 0.00 0.00 | -1.73 -1.72", "O11 | 0.72 1.26 -4.13 | 0.01 0.00 0.03 | 0.00 0.00 | -1.73 -1.72", "O12 | -1.46 0.00 -4.13 | 0.00 0.01 0.03 | 0.00 0.00 | -1.73 -1.72", "Al2 | 2.39 -1.39 -3.31 | 0.00 0.01 0.00 | 0.00 0.00 | 2.59 2.59"]}, "curves_in_HSE06": {"columns": "x | Q in u½Å | the cell's energy in eV above its own minimum, of Hf_Al–H_i(+1) | of Hf_Al–H_i(0). Brackets mark a point that the curve leaves out, as one charge's electrons are changing their state there or before it, and a dash one that wasn't obtained.", "points": ["-1.38 | -3.06 | 2.598 | 7.204", "-1.01 | -2.25 | 1.400 | 5.296", "-0.67 | -1.48 | 0.602 | 3.697", "-0.32 | -0.72 | 0.142 | 2.379", "0.00 | 0.00 | 0.000 | 1.380", "0.25 | 0.56 | 0.084 | 0.787", "0.50 | 1.11 | 0.333 | 0.354", "0.75 | 1.67 | 0.745 | 0.090", "1.00 | 2.22 | 1.313 | 0.000", "1.31 | 2.92 | 2.235 | 0.146", "1.95 | 4.34 | (4.616) | 1.410", "2.28 | 5.07 | – | 2.613"]}, "host_crystal": {"primitive_cell_Å": ["-4.7596 0.0000 0.0000", "2.3798 -4.1219 0.0000", "-2.3798 1.3740 4.3321"], "supercell_matrix": [[-2, -3, -1], [0, 2, -1], [3, 0, -1]], "nearest_image_Å": 12.7, "means_over_directions_in_r²SCAN": {"optical_permittivity": 3.1, "static_permittivity": 10.1, "mean_longitudinal_optical_phonon_meV": 108}, "masses_of_one_band_and_valley_in_HSE06": {"electron": {"density_of_states": 0.38, "harmonic_mean": 0.38}, "hole": {"density_of_states": 2.1, "harmonic_mean": 0.9}}}, "notes_on_the_results": {"notes_with_values_in_HSE06_unless_they_name_another_method": ["Hf_Al–H_i(+1) is never the lowest charge (a negative U), by at least 1.12 eV: +2 and 0 are equal at 4.29 eV from the valence band's edge."]}, "run_times": ["HSE06 relaxation and search for lower electronic states in our DFT code, 3 runs (191 atoms): 19 to 31 s each on one H100.", "HSE06 in our DFT code: both charges' relaxations, the points of both curves, and the searches for lower electronic states (191 atoms): 161 s on one H100.", "HSE06 relaxation of the perfect supercell, and band edges in the primitive cell, in our DFT code (190 atoms): 22 s on one H200.", "HSE06 electron–phonon couplings with the band edges in our DFT code (191 atoms): 111 s on one H100.", "DD-r²SCAN in our DFT code: both charges' relaxations, the points of both curves, and the searches for lower electronic states (191 atoms): 204 s on one H100.", "DD-r²SCAN relaxation of the perfect supercell, and band edges in the primitive cell, in our DFT code (190 atoms): 14 s on one H200.", "HISS in our DFT code: both charges' relaxations, the points of both curves, and the searches for lower electronic states (191 atoms): 225 s on one H100.", "HISS relaxation of the perfect supercell, and band edges in the primitive cell, in our DFT code (190 atoms): 28 s on one H200.", "r²SCAN in our DFT code: both charges' relaxations, the points of both curves, and the searches for lower electronic states (191 atoms): 688 s on 32 vCPUs (Intel Xeon 6975P-C).", "r²SCAN relaxation of the perfect supercell, and band edges in the primitive cell, in our DFT code (190 atoms): 12 s on 32 vCPUs (AMD EPYC)."]}